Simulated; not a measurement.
{"formula": "ScVO4", "space_group": "P2/c", "property": "spin–orbit splittings at the band edges", "method": {"name": "r²SCAN with spin–orbit coupling", "program": "dft", "known_error": "In our tests on 11 semiconductors with no atom heavier than tellurium, r²SCAN's split-off energies were typically 5% under the measured ones (in Carrier and Wei, arXiv:cond-mat/0403409), while its gaps are usually too narrow, and its spin splittings have had only one test against measurement (Sakano et al., arXiv:1205.3005)."}, "notes": ["The bands, and so the gap, were made self-consistent with spin–orbit coupling, with no atom moved.", "The crystal has an inversion, which with time reversal keeps every level twofold, so no band's spins are split.", "Coordinates of k are in the reciprocal axes of the conventional cell.", "The remaining notes are on the crystal's structure and ground state.", "In our tests on thirteen oxides of pentavalent V, the gap in r²SCAN was from 13% narrower than the measured one to 30% wider, and more often wider."], "values": {"r²SCAN_gap_without_the_coupling_eV": 2.22, "r²SCAN_gap_with_the_coupling_eV": 2.22, "valence_top_at": "Γ", "conduction_bottom_at": "near k = (0.31, 0.49, 0.25)", "valence_spin_splitting_meV": 0, "valence_spin_splitting_coefficient_α_eV_Å": 0, "conduction_spin_splitting_meV": 0, "conduction_spin_splitting_coefficient_α_eV_Å": 0}, "measured": ["Measured on ScVO4 (I41/amd): optical gap 3.49 eV (77 K, lowest band of the luminescence excitation spectrum)."], "structure": {"cell": {"a": 4.75, "b": 5.249, "c": 4.947, "beta": 96.97}, "sites": [["Sc", "2e", 0, 0.2473, 0.25], ["V", "2f", 0.5, 0.6972, 0.25], ["O", "4g", 0.2512, 0.0971, 0.5981], ["O", "4g", 0.2653, 0.4215, -0.0023]], "relaxed_in": "r²SCAN", "starting_structure": "a calculated one from the Open Quantum Materials Database"}, "ground_state": {"method": "r²SCAN", "program": "dft", "energy_above_hull_meV_per_atom": 57, "magnetic_order": "none"}, "notes_on_the_results": {"notes": ["Without the coupling, neither edge is a threefold level that lies clear of the other bands, so no split-off energy is given.", "The remaining notes are on the crystal's structure and ground state.", "The crystal lies 57 meV per atom above another structure of this formula, a measured one (COD 4501809) in space group I4_1/amd."]}, "run_times": {"this_property": ["r²SCAN+SOC single point with band energies (12 atoms, 90 k-points, with a search for the band edges over many further k-points): 14 s on 16 vCPUs (AMD EPYC)."]}}